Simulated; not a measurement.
{"subject": "A step of wet etching: the Ti–O bond of Ti(OH)₃–OTi(OH)₃, attacked in water by water, helped by NH₃, with 3 further water molecules", "context": "The cluster is a free molecule that stands for one site of TiO₂, with no lattice to hold it. A metal starts with at most four neighbours here, fewer than it has in many solids, and so may react far more easily than its film. Its levels include its uptake of water, which is taken to be fast, so they aren't like for like with a nonmetal's. It can take up only the case's own few waters, which it shares with any second metal, so it may still have too few. The etchant is met in ammonia and the SC-1 clean. Clusters and etchants are crossed systematically, so this needn't be a workable etch, and one step's rate isn't a film's etch rate.", "cluster_smiles": "[OH][Ti]([OH])([OH])[O:2][Ti:1]([OH])([OH])[OH]", "etchant_smiles": "[OH2:3].N", "numbered_atoms": "1 is the centre, 2 leaves it, and 3 or an atom like it attacks. Protons on N, O, S and halogens are free to move, so the names are of the starting forms.", "total_charge": 0, "method": {"search": "A learned potential (OrbMol-v2), with a correction for the solvent that we fitted to DFT, searched at random for the complexes, intermediates and saddles, with protons passing directly or by way of the other molecules. It kept only paths on which the named etchant breaks the named bond, though a water may bind the centre too, and which leave the cluster's other bonds whole. So an attack by another of the molecules, on another bond or on a capping group may be faster. It also left out structures with a further bridge to a metal, which can be much lower. Most of that search ran on a quicker network that we taught to copy the potential, which then refined the lowest. A second search tried more of the waters on each metal, and other ways of sharing them and their protons, at the minima and saddles of the likelier paths, and a third did so again at those that then seemed to decide the barrier. DFT converged those that seemed clearly lower, and ωB97M-V chose among them. B3LYP-D4 binds each of a metal's ligands about 10 kJ/mol more weakly than ωB97M-V. That, and its liking for H₃O⁺, were then allowed for in choosing those forms, the paths and the side wells. All structures are closed shells, so no path by way of radicals, or of the solid's own electrons and holes, was searched.", "structures_and_vibrations": "B3LYP-D4 in PySCF, in a C-PCM continuum of water with SMD's radii (but at least 2 Å for metals), then converged the lowest candidates, followed each saddle downhill to both its ends by relaxations in short steps, and gave the vibrations, by differences of its forces. Its basis is def2-SVP on H to F, and def2-TZVP on heavier atoms without the main groups' f functions, with diffuse functions on N, chalcogens and halogens. Every structure, vibration and energy here is from DFT or beyond. ", "energies": "Final energies are single points by PySCF, in the def2-TZVPD basis with density fitting, in SMD's continuum of water at 25 °C, with SMD18's radii for Br and I and at least 2 Å for each metal. Elements past Kr have def2's scalar-relativistic core potentials, and there is no other relativity, no spin–orbit coupling and no counterpoise correction. The second continuum is C-PCM, with 1.2 times the van der Waals radii (1.32 Å for H, and at least 2.4 Å for metals) and no surface tensions. The values in a vacuum are on the same structures. There most ions with two or more negative charges don't bind their last electrons, which only the basis holds in. CCSD(T) is a composite estimate of its basis limit in a vacuum, with ωB97M-V's solvation energy added: Hartree–Fock in quadruple zeta, MP2's correlation extrapolated from triple and quadruple zeta (both by PySCF), and Psi4's DLPNO-CCSD(T) less its local MP2 in triple zeta, with its normal cut-offs, but for a tight one on pairs and looser ones on triples. The bases are jun-cc-pV(n+d)Z for H, B to F and Al to Cl, cc-pwCVnZ for the d block, and aug-cc-pwCVnZ less its highest diffuse shell for the heavier p block, with core potentials from Cu on. The d block's outer cores and the heavier p block's d shells are correlated, and other cores are frozen. On 14 small reactions of ours, the local approximation was 0.014 eV (0.6% of their mean size) from canonical CCSD(T) on average, and at most 0.04 eV (3%), and bound every complex a little too weakly.", "charges_and_bond_orders": "Charges, Wiberg's bond orders (both in intrinsic atomic orbitals) and frontier levels are ωB97M-V's in SMD. Atoms are numbered by their lines in that point's own structure, and angles are in degrees.", "free_energies": "A free energy adds to each method's energy the zero-point and thermal terms of a rigid rotor and harmonic oscillator, with Grimme's free-rotor entropy for soft modes, at 1 mol/L. Each state is the lowest arrangement that was found for it, with no symmetry number or entropy of conformers, so values are for one bond. Changes of conformer and of hydrogen bonds, the moves of protons away from an intermediate's centre or within the reactants' and products' complexes, and a metal's uptake of water are all taken to be fast.", "barriers_and_rates": "The barrier is the largest rise in free energy along the path, from the separate reactants, their complex, or any intermediate that is reached before that rise's top. B3LYP-D4, with estimated thermal terms, judges which minima off the path are so reached. But where such a minimum seemed deep enough to raise the barrier, and its way in lay within about 30 kJ/mol of that top, ωB97M-V at 25 °C settles it for all methods. Every method's barrier is along the path that is lowest by ωB97M-V, which needn't be its own lowest. Rates are Eyring's, with no tunnelling or recrossing. The continuum is that of pure water at 25 °C at every temperature, which is a rough stand-in for a hot or concentrated bath, and its own entropy is counted in the energy. Bringing molecules together costs a gas's entropy here, so a barrier from the separate reactants probably grows too fast with temperature, by roughly 15 kJ/mol in 100 K, and these rates give no reliable activation energy."}, "known_errors": "These calculations missed their check against measurements, in every method. On 31 measured rates of molecules in water, ωB97M-V's barriers are 13 kJ/mol (17%) off on average, which is over a hundredfold in rate. It orders 49 of 53 clearly different pairs of molecules' rates rightly, but its differences are about as far off as the measured ones are large. Against 19 etch rates of Si, Ge and their compounds, each taken as one site's barrier, it's 27 kJ/mol (30%) off, and orders only 16 of 21 clear pairs rightly, so it doesn't predict selectivities. Its 22 activation energies are 30 kJ/mol (51%) too low on average. No molecule tested an oxidation, fluoride's attack on Si, or any bond of Si or Ge but Si–O, and nothing tested HfO₂, ZrO₂, a low-k film or any III–V compound but AlN. For metals, ωB97M-V's barriers are 15 kJ/mol (29%) too low on average for eight exchanges on dissolved Al and Ga. Against nine etch rates of metals' oxides they are 44 (54%) too low, and order only 8 of 14 clear pairs rightly. Water's own path also runs in such a bath, so a barrier above water's doesn't mean that this etchant slows the step. In our own tests, three new searches in place of the one, with an earlier and less thorough way of following them up, moved 102 barriers by 4 kJ/mol (6%) on average, 13 of them by over 10, and by at most 26. Converging and vibrating the structures again in a triple-zeta basis on every atom moved 21 smaller cases' barriers by 1.2 kJ/mol (1.4%) on average, and by at most 4. The forces leave out the grid's response. Adding it, on a finer grid, moved 34 structures' free energies by 0.3 kJ/mol on average (0.4% of a typical barrier), and by at most 3.", "separate_reactants": {"about": "The zero of every level is the cluster alone at 1 mol/L, and the etchant together with its waters at 1 mol/L, each in the continuum. Its metal has taken up no more water there, so the other levels include any that it then binds.", "cluster": {"centre": "Ti6", "centre's_charge": 1.53, "centre's_neighbours": [{"atoms": "Ti6–O5", "group": "O(Ti), which leaves", "length_ang": 1.803, "bond_order": 0.99, "charge": -0.75, "hydrogen_bonds_accepted": 0}, {"atoms": "Ti6–O7", "group": "OH", "length_ang": 1.813, "bond_order": 0.99, "charge": -0.79, "hydrogen_bonds_accepted": 0, "angle_from_the_leaving_atom": 113}, {"atoms": "Ti6–O8", "group": "OH", "length_ang": 1.843, "bond_order": 0.87, "charge": -0.8, "hydrogen_bonds_accepted": 1, "angle_from_the_leaving_atom": 102}, {"atoms": "Ti6–O9", "group": "OH", "length_ang": 1.822, "bond_order": 0.96, "charge": -0.8, "hydrogen_bonds_accepted": 0, "angle_from_the_leaving_atom": 112}], "highest_filled_eV": -11.124, "lowest_empty_eV": 0.459}, "etchant_with_its_waters": {"molecules": "NH₃ + 4 H₂O", "highest_filled_eV": -10.638, "imaginary_modes_counted_as_real_per_cm": ["34i"]}}, "mechanism": "hydrolysis, in which the metal's uptake of water isn't counted as a step of its own", "lowest_path_found": [{"point": "the reactants' complex", "molecules": "Ti₂H₅O₇⁻ + NH₄⁺ + 4 H₂O", "free_energy_at_25_C_kJ_per_mol": {"ωB97M-V": -5.9, "PBE0-D3(BJ)": -17.1, "r²SCAN-D4": -18.1, "LC-ωPBE-D3(BJ)": -11.3, "ωB97M-V in C-PCM": -3.9}, "energy_without_thermal_terms_by_ωB97M-V_kJ_per_mol": -93.5, "centre": "Ti6", "centre's_charge": 1.5, "centre's_neighbours": [{"atoms": "Ti6–O5", "group": "O(Ti), which leaves", "length_ang": 1.799, "bond_order": 1.0, "charge": -0.8, "hydrogen_bonds_accepted": 1}, {"atoms": "Ti6–O7", "group": "OH", "length_ang": 1.85, "bond_order": 0.84, "charge": -0.82, "hydrogen_bonds_accepted": 1, "angle_from_the_leaving_atom": 108}, {"atoms": "Ti6–O8", "group": "OH", "length_ang": 1.835, "bond_order": 0.94, "charge": -0.81, "hydrogen_bonds_accepted": 0, "angle_from_the_leaving_atom": 110}, {"atoms": "Ti6–O9", "group": "OH", "length_ang": 1.802, "bond_order": 1.04, "charge": -0.8, "hydrogen_bonds_accepted": 0, "angle_from_the_leaving_atom": 110}]}, {"point": "saddle 1", "what": "Between the two ends of its descents, Ti6–O5 breaks.", "unstable_mode_per_cm": "97i", "that_mode_mostly_changes": ["O5–Ti6"], "free_energy_at_25_C_kJ_per_mol": {"ωB97M-V": 23.2, "PBE0-D3(BJ)": 33.5, "r²SCAN-D4": 15.8, "LC-ωPBE-D3(BJ)": 26.8, "ωB97M-V in C-PCM": 18.7}, "energy_without_thermal_terms_by_ωB97M-V_kJ_per_mol": -63.9, "centre": "Ti6", "centre's_charge": 1.45, "centre's_neighbours": [{"atoms": "Ti6–O5", "group": "OH(Ti), which leaves", "length_ang": 2.925, "bond_order": 0.06, "charge": -0.82, "hydrogen_bonds_accepted": 0}, {"atoms": "Ti6–O7", "group": "OH", "length_ang": 1.907, "bond_order": 0.7, "charge": -0.85, "hydrogen_bonds_accepted": 1, "angle_from_the_leaving_atom": 72}, {"atoms": "Ti6–O8", "group": "OH", "length_ang": 1.899, "bond_order": 0.72, "charge": -0.85, "hydrogen_bonds_accepted": 1, "angle_from_the_leaving_atom": 74}, {"atoms": "Ti6–O9", "group": "O", "length_ang": 1.7, "bond_order": 1.53, "charge": -0.8, "hydrogen_bonds_accepted": 2, "angle_from_the_leaving_atom": 77}, {"atoms": "Ti6–O12", "group": "OH", "length_ang": 1.851, "bond_order": 0.91, "charge": -0.83, "hydrogen_bonds_accepted": 0, "angle_from_the_leaving_atom": 174}]}, {"point": "the products' complex", "molecules": "TiH₃O₄⁻ + TiH₄O₄ + NH₄⁺ + 3 H₂O", "free_energy_at_25_C_kJ_per_mol": {"ωB97M-V": 16.8, "PBE0-D3(BJ)": 4.1, "r²SCAN-D4": 2.0, "LC-ωPBE-D3(BJ)": 10.4, "ωB97M-V in C-PCM": 15.1}, "energy_without_thermal_terms_by_ωB97M-V_kJ_per_mol": -69.4, "centre": "Ti6", "centre's_charge": 1.52, "centre's_neighbours": [{"atoms": "Ti6–O5", "group": "O(Ti), which leaves", "length_ang": 4.404, "bond_order": 0, "charge": -0.79, "hydrogen_bonds_accepted": 2}, {"atoms": "Ti6–O7", "group": "OH", "length_ang": 1.821, "bond_order": 0.94, "charge": -0.81, "hydrogen_bonds_accepted": 1}, {"atoms": "Ti6–O8", "group": "OH", "length_ang": 1.839, "bond_order": 0.92, "charge": -0.82, "hydrogen_bonds_accepted": 0}, {"atoms": "Ti6–O9", "group": "OH", "length_ang": 1.799, "bond_order": 1.05, "charge": -0.8, "hydrogen_bonds_accepted": 0}, {"atoms": "Ti6–O12", "group": "OH", "length_ang": 1.825, "bond_order": 0.92, "charge": -0.81, "hydrogen_bonds_accepted": 1}]}], "barrier": {"at_25_C_kJ_per_mol": {"ωB97M-V": 29.1, "PBE0-D3(BJ)": 50.5, "r²SCAN-D4": 33.9, "LC-ωPBE-D3(BJ)": 38.1, "ωB97M-V in C-PCM": 22.6}, "range_over_the_methods_kJ_per_mol": 27.9, "that_range_as_percent_of_ωB97M-V's_barrier": 96, "by_ωB97M-V_it_runs": "from the reactants' complex to saddle 1", "its_parts_by_ωB97M-V_kJ_per_mol": {"energy_in_a_vacuum": -2.2, "the_continuum": 31.7, "zero_point_energy": -3.9, "thermal_enthalpy": -1.5, "minus_T_times_entropy": 4.9}, "the_same_rise_by_the_structures'_B3LYP-D4_kJ_per_mol": 62.0}, "rates": [{"celsius": 25, "barrier_by_ωB97M-V_kJ_per_mol": 29.1, "log10_of_the_rate_per_second_with_1_mol_per_L_of_etchant": {"ωB97M-V": 7.7, "PBE0-D3(BJ)": 3.9, "r²SCAN-D4": 6.8, "LC-ωPBE-D3(BJ)": 6.1, "ωB97M-V in C-PCM": 8.8}}, {"celsius": 80, "barrier_by_ωB97M-V_kJ_per_mol": 36.3, "log10_of_the_rate_per_second_with_1_mol_per_L_of_etchant": {"ωB97M-V": 7.5, "PBE0-D3(BJ)": 5.3, "r²SCAN-D4": 7.8, "LC-ωPBE-D3(BJ)": 7.0, "ωB97M-V in C-PCM": 8.2}}], "net_reaction": {"about": "That bond's reaction with the neutral reagent, between separate molecules in the continuum with no explicit water, each at 1 mol/L but for water, which is pure. Against eight measured equilibria, ωB97M-V's net reactions are 28 kJ/mol (109%) too favourable for the four in which HF replaces a borate's OH, and 6 (47%) off on average for the rest.", "smiles": "O + [OH][Ti]([OH])([OH])[O][Ti]([OH])([OH])[OH] >> [OH][Ti]([OH])([OH])[OH] + [OH][Ti]([OH])([OH])[OH]", "free_energy_at_25_C_kJ_per_mol": {"ωB97M-V": 10.6, "PBE0-D3(BJ)": 14.3, "r²SCAN-D4": 14.1, "LC-ωPBE-D3(BJ)": 12.0, "CCSD(T)": 25.3, "ωB97M-V in C-PCM": 9.7}, "energy_without_thermal_terms_by_ωB97M-V_kJ_per_mol": 41.7}, "starts_in_the_search": 11946, "doubts": ["Some of these results are doubtful; see the notes after them."], "series": ["M(OH)₃–OM(OH)₃, in which what changes is the element M", "Ti(OH)₃–OTi(OH)₃ with each etchant"], "structures_ang": {"the separate cluster": ["O -1.790 0.089 1.139", "Ti -1.067 1.429 0.166", "O -0.587 2.858 1.194", "O -2.197 2.038 -1.131", "O 0.405 0.627 -0.563", "Ti 1.207 -0.985 -0.468", "O 2.856 -0.917 0.282", "O 0.030 -1.947 0.574", "O 1.415 -1.752 -2.107", "H -1.312 -0.775 1.121", "H -0.229 2.789 2.094", "H -2.827 1.477 -1.610", "H 3.134 -0.312 0.989", "H 0.258 -2.747 1.076", "H 0.703 -1.872 -2.757"], "the reactants' complex": ["O 0.400 2.199 -0.680", "Ti -0.314 1.881 0.828", "O -1.334 3.316 1.419", "O 1.095 1.481 2.023", "O -1.416 0.367 0.673", "Ti -1.848 -0.786 -0.638", "O -0.309 -1.698 -1.109", "O -3.065 -2.006 -0.006", "O -2.462 0.112 -2.074", "O -1.292 2.424 -2.767", "N 2.590 -0.600 0.886", "O 1.684 0.082 -1.736", "O 0.817 -2.833 1.091", "O -0.809 -1.394 2.892", "H -0.617 2.400 -2.035", "H -1.414 4.145 0.924", "H 0.863 1.332 2.953", "H 0.439 -1.139 -1.441", "H -3.787 -2.362 -0.549", "H -2.075 0.976 -2.396", "H -0.781 2.351 -3.587", "H 2.103 -1.501 1.069", "H 2.514 -0.392 -0.128", "H 2.103 0.168 1.409", "H 3.572 -0.661 1.167", "H 1.239 0.922 -1.435", "H 2.055 0.264 -2.612", "H 0.985 -3.783 1.009", "H 0.378 -2.553 0.246", "H -1.074 -0.717 2.238", "H -0.240 -1.995 2.366"], "saddle 1": ["O -1.916 0.423 -2.853", "Ti -1.482 0.974 -1.126", "O -2.751 0.029 -0.102", "O -0.702 1.801 0.865", "O -0.125 -0.326 -0.915", "Ti 2.279 -0.212 0.747", "O 2.381 1.194 -0.538", "O 2.185 -1.984 0.071", "O 1.038 0.077 1.872", "O 0.289 2.152 -1.803", "N -1.225 -1.584 1.667", "O 3.910 -0.139 1.619", "O -2.362 2.627 -1.210", "O 0.069 -3.642 0.166", "H -2.495 0.995 -3.380", "H -0.391 -0.986 1.870", "H -1.415 1.939 1.505", "H -1.996 3.510 -1.064", "H 3.017 -2.419 -0.172", "H -0.052 1.180 1.305", "H 0.491 -0.493 -1.643", "H -3.472 0.516 0.324", "H -0.892 -2.420 1.142", "H -1.882 -1.035 1.069", "H -1.686 -1.869 2.535", "H 1.125 1.842 -1.336", "H 3.986 0.046 2.567", "H 3.255 1.468 -0.857", "H 0.237 3.110 -1.671", "H 0.871 -3.060 0.077", "H -0.291 -3.713 -0.730"], "the products' complex": ["O 0.742 1.480 1.450", "Ti 0.611 2.215 -0.267", "O 1.468 3.870 -0.273", "O -1.221 2.402 -0.717", "O 1.284 1.144 -1.401", "Ti 0.058 -2.313 1.036", "O 1.472 -1.248 1.465", "O 0.066 -3.852 2.042", "O 0.187 -2.802 -0.690", "O -1.625 0.954 2.656", "N -2.276 -0.134 -1.165", "O -1.480 -1.361 1.285", "O 3.159 -0.588 -0.509", "O 0.083 -0.909 -2.592", "H 1.021 0.540 1.527", "H 2.155 4.104 -0.914", "H -1.756 3.026 -0.201", "H 2.178 -1.055 0.782", "H -0.075 -3.869 3.002", "H 0.163 -2.148 -1.445", "H -0.788 1.289 2.239", "H -2.331 1.504 2.284", "H -1.641 -0.512 -1.890", "H -2.014 0.870 -1.004", "H -3.252 -0.215 -1.460", "H -1.571 -0.541 1.846", "H -2.112 -0.660 -0.281", "H 2.539 0.095 -0.880", "H 3.941 -0.094 -0.222", "H 0.432 -1.065 -3.482", "H 0.582 -0.127 -2.219"]}, "notes_on_the_results": {"doubts": ["The structures' own method gives a barrier 33 kJ/mol higher, so ωB97M-V's own saddle may lie elsewhere."]}, "run_times": ["search by a learned potential (OrbMol-v2) plus a model of solvation (31 atoms): 864 s on 32 vCPUs (AMD EPYC).", "convergence of saddles, with the descents to their ends, by B3LYP-D4 in C-PCM water, in PySCF, 2 runs (31 atoms): 897 to 1,111 s each on 16 vCPUs (AMD EPYC, Intel Xeon).", "relaxation of the lowest candidates by B3LYP-D4 in C-PCM water, in PySCF, 4 runs (31 atoms): 408 to 932 s each on 16 vCPUs (AMD EPYC).", "search by a learned potential (OrbMol-v2) plus a model of solvation, 5 runs (15 to 31 atoms): 144 to 874 s each on 16 vCPUs (AMD EPYC, Intel Xeon).", "vibrations by B3LYP-D4 in C-PCM water, in PySCF, 4 runs (31 atoms): 978 to 1,458 s each on 32 vCPUs (AMD EPYC, Intel Xeon).", "def2-TZVPD single points in PySCF, in four functionals in SMD water, and in ωB97M-V also in C-PCM and a vacuum, 6 runs (31 atoms): 1,330 to 2,139 s each on 8 vCPUs (AMD EPYC, Intel Xeon).", "relaxation of the lowest candidates by B3LYP-D4 in C-PCM water, in PySCF (15 atoms): 377 s on 8 vCPUs (Intel Xeon).", "vibrations by B3LYP-D4 in C-PCM water, in PySCF (15 atoms): 313 s on 16 vCPUs (AMD EPYC).", "relaxation of the lowest candidates by B3LYP-D4 in C-PCM water, in PySCF, 7 runs (3 to 16 atoms): 17 to 163 s each on 4 vCPUs (AMD EPYC).", "vibrations by B3LYP-D4 in C-PCM water, in PySCF, 4 runs (3 to 16 atoms): 7 to 268 s each on 4 vCPUs (AMD EPYC).", "def2-TZVPD single points in PySCF, in four functionals in SMD water, and in ωB97M-V also in C-PCM and a vacuum, 5 runs (3 to 16 atoms): 18 to 500 s each on 4 vCPUs (AMD EPYC).", "search by a learned potential (OrbMol-v2) plus a model of solvation, 2 runs (3 to 9 atoms): 10 to 205 s each on 4 vCPUs (AMD EPYC, Intel Xeon)."]}